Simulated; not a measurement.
{"formula": "Y3Ag3TiS8", "space_group": "R-3m", "property": "Bader charges", "method": {"name": "r²SCAN, with Bader's analysis of the density", "program": "our DFT code", "known_error": "In our tests on over 100 crystals, our DFT code's and VASP's mean charges of an element differed by 0.01 e in the median, and by about 0.3 e at most, in perchlorates, where our DFT code's match a calculation with all the electrons."}, "notes": ["Sites are numbered by element in the order of the structure's list, and are given only where an element's atoms differ by 0.05 e or more.", "A Bader charge is not an oxidation state: in a salt it's usually smaller, and in an alloy it also counts how the atoms share the space.", "Our own script averages the atoms' charges, and gives any maximum of the density on a bond between two like atoms of a non-metal or metalloid to those atoms.", "The remaining notes are on the crystal's structure and ground state.", "r²SCAN puts Cu's and Ag's filled d levels too high, so such a compound's gap is typically 0.6 to 1.1 eV too narrow, and can close."], "structure": {"cell": {"a": 7.798, "c": 18.936}, "sites": [["Ag", "9d", 0.5, 0, 0.5], ["Y", "9e", 0.5, 0, 0], ["Ti", "3a", 0, 0, 0], ["S", "6c", 0, 0, 0.2527], ["S", "18h", 0.1522, 0.8478, 0.0742]], "relaxed_in": "r²SCAN", "starting_structure": "a calculated one from the Alexandria database"}, "values": {"mean_charges_e": {"Ag": 0.53, "Y": 2.02, "Ti": 1.93, "S": -1.2}, "charges_of_unlike_sites_e": {"S1": -1.25, "S2": -1.18}, "mean_basin_volumes_Å3": {"Ag": 19.0, "Y": 14.4, "Ti": 9.2, "S": 27.6}}, "ground_state": {"method": "r²SCAN", "program": "our DFT code", "energy_above_hull_meV_per_atom": 65, "magnetic_order": "none"}, "run_times": {"this_property": ["Our DFT code, r²SCAN single point with Bader charges (15 atoms, 5×5×5 k-mesh): 21 s on 4 vCPUs (AMD EPYC)."]}}